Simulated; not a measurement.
{"material": "amorphous Zn₀.₇Be₀.₃O₀.₆₁N₀.₂₆ on Ge", "family": "amorphous insulators on silicon, germanium and other cubic channels", "design": {"channel": "Ge", "host": "Zn", "guest": "Be", "share": 0.3, "nitrogen": 0.3}, "what": "one periodic stack of amorphous Zn₀.₇Be₀.₃O₀.₆₁N₀.₂₆ and Ge(001), with two interfaces", "formula": "Be30Zn70Ge88N30O71", "method": "A stack is periodic, with two abrupt interfaces on Ge(001), and has no native oxide, interlayer, hydrogen or fixed charge. The insulator has just enough extra anions to take the electrons of the faces' cut bonds. The insulator was melted and quenched between the faces by the learned potential PET-MAD, with every mass set to 25 u, under restraints that keep the channel whole, its back bonds free of anions, the anions apart and the film unpolarised. Then r²SCAN relaxed it for up to about eight steps at one k-point, with the channel's inner planes held, and lined up the two sides by the potentials at their atoms. The insulator's edges are medians over 6 cells of the glass alone, which PET-MAD quenched and r²SCAN relaxed. They are from PBE0 with 1/ε∞ of exact exchange, in one snapshot of PET-MAD's zero-point and 300 K vibrations. The channel's edges are HSE06's at r²SCAN's lattice, with the valence edge raised as spin–orbit coupling raises r²SCAN's. The code is our DFT code, but for the channel's lattice and spin–orbit shift and the glass's ε∞, which are VASP's.", "check_against_measurements": {"summary": "This method failed its check, against internal photoemission from one group on 12 channels and photoemission from seven groups on silicon. Between channels, a change in the insulator's conduction edge over the channel's valence edge was 0.68 eV off (root mean square), where 0.5 was allowed and predicting no change gives 0.70. A change of insulator was 0.69 eV off for electrons, against 0.64, and 0.87 for holes, against 0.92. Without silica, both were about twice as far off as predicting no change. Against internal photoemission, the conduction edges of insulators other than silica lay 0.5 eV too low on silicon, on average, and 0.5 eV too high on germanium. Barriers for holes were 0.7 eV too high on average, and Al₂O₃'s and HfO₂'s on silicon 0.9 to 2.3 eV too high. Nine of the alloy channels weren't compared, SiGe among them. The channel's gap, which the barrier for electrons subtracts, is unchecked, as are the density, the permittivity and the bonds.", "properties": {}}, "caveats": ["The potential feels no long-range field, and it sets where the ions near the interface end up, and so the interface's dipole. Melting eight pairs again in r²SCAN moved their mean barriers by up to 0.7 eV, and the standard errors leave that out.", "A stack has a gap if r²SCAN gives it over 0.3 eV at its one k-point. The others are averaged in, and the mean is unsound if they are the majority.", "By our own rule, a cell is partly crystallised if its cations' strongest Bragg peak is over half a perfect crystal's. Glassy ones have 0.15 to 0.4 of it, and some lie between.", "The hybrid's gaps of these glasses can miss those of real films by about 2 eV either way. Silica's is 9.9 eV against a measured 8.9 (Afanas'ev and Stesmans, 2000)."], "this_stack": {"electron_barrier_ev": 0.249, "hole_barrier_ev": 1.985, "r2scan_gap_at_one_k_point_ev": 0.796}, "mean_of_all_stacks": {"electron_barrier_ev": null, "hole_barrier_ev": null, "percent_with_a_gap": 40.0}, "partly_crystallised": false, "strongest_bragg_peak_of_the_cations": 0.112, "mean_atom_of_the_channel_faces": {"bonds_to_insulator_anions": 2.0, "bonds_to_insulator_cations": 0.188, "bonds_along_the_face": 0.0, "share_with_under_four_bonds": 0.0}, "largest_force_left_ev_angstrom": 0.069, "quench_ps": 15.3, "structure_from_learned_potential": {"lattice_angstrom": [[11.361, 0.0, 0.0], [0.0, 11.361, 0.0], [0.0, 0.0, 35.346]], "sites_fractional": [["Ge", 0.0398, 0.0181, 0.4001], ["Ge", 0.2461, 0.2417, 0.3997], ["Ge", 0.9911, 0.5466, 0.4088], ["Ge", 0.2337, 0.7371, 0.4026], ["Ge", 0.5207, 0.0324, 0.3985], ["Ge", 0.7169, 0.2435, 0.4104], ["Ge", 0.5175, 0.5246, 0.4011], ["Ge", 0.7259, 0.7332, 0.4026], ["Ge", 0.1119, 0.3885, 0.3693], ["Ge", 0.3829, 0.1374, 0.3577], ["Ge", 0.1329, 0.8747, 0.3587], ["Ge", 0.3749, 0.6288, 0.3624], ["Ge", 0.6229, 0.3783, 0.3626], ["Ge", 0.8771, 0.136, 0.3691], ["Ge", 0.6224, 0.8773, 0.3626], ["Ge", 0.8705, 0.6387, 0.3601], ["Ge", 0.9996, 0.2559, 0.325], ["Ge", 0.2567, 0.004, 0.3208], ["Ge", 0.002, 0.7536, 0.3205], ["Ge", 0.2464, 0.4984, 0.3244], ["Ge", 0.5068, 0.2573, 0.3196], ["Ge", 0.7557, 0.003, 0.3248], ["Ge", 0.4989, 0.754, 0.3218], ["Ge", 0.7527, 0.5007, 0.3225], ["Ge", 0.125, 0.125, 0.2812], ["Ge", 0.375, 0.375, 0.2812], ["Ge", 0.125, 0.625, 0.2812], ["Ge", 0.375, 0.875, 0.2812], ["Ge", 0.625, 0.125, 0.2812], ["Ge", 0.875, 0.375, 0.2812], ["Ge", 0.625, 0.625, 0.2812], ["Ge", 0.875, 0.875, 0.2812], ["Ge", 0.0, 0.0, 0.2411], ["Ge", 0.25, 0.25, 0.2411], ["Ge", 0.0, 0.5, 0.2411], ["Ge", 0.25, 0.75, 0.2411], ["Ge", 0.5, 0.0, 0.2411], ["Ge", 0.75, 0.25, 0.2411], ["Ge", 0.5, 0.5, 0.2411], ["Ge", 0.75, 0.75, 0.2411], ["Ge", 0.125, 0.375, 0.2009], ["Ge", 0.375, 0.125, 0.2009], ["Ge", 0.125, 0.875, 0.2009], ["Ge", 0.375, 0.625, 0.2009], ["Ge", 0.625, 0.375, 0.2009], ["Ge", 0.875, 0.125, 0.2009], ["Ge", 0.625, 0.875, 0.2009], ["Ge", 0.875, 0.625, 0.2009], ["Ge", 0.0, 0.25, 0.1607], ["Ge", 0.25, 0.0, 0.1607], ["Ge", 0.0, 0.75, 0.1607], ["Ge", 0.25, 0.5, 0.1607], ["Ge", 0.5, 0.25, 0.1607], ["Ge", 0.75, 0.0, 0.1607], ["Ge", 0.5, 0.75, 0.1607], ["Ge", 0.75, 0.5, 0.1607], ["Ge", 0.125, 0.125, 0.1205], ["Ge", 0.375, 0.375, 0.1205], ["Ge", 0.125, 0.625, 0.1205], ["Ge", 0.375, 0.875, 0.1205], ["Ge", 0.625, 0.125, 0.1205], ["Ge", 0.875, 0.375, 0.1205], ["Ge", 0.625, 0.625, 0.1205], ["Ge", 0.875, 0.875, 0.1205], ["Ge", 0.0003, 0.0026, 0.0812], ["Ge", 0.2528, 0.248, 0.0777], ["Ge", 0.0066, 0.493, 0.078], ["Ge", 0.2573, 0.7419, 0.0795], ["Ge", 0.503, 0.9971, 0.0784], ["Ge", 0.7489, 0.25, 0.0797], ["Ge", 0.496, 0.5012, 0.0796], ["Ge", 0.7542, 0.7454, 0.0796], ["Ge", 0.1329, 0.372, 0.0342], ["Ge", 0.3765, 0.1176, 0.0368], ["Ge", 0.1365, 0.8796, 0.0449], ["Ge", 0.3752, 0.6173, 0.0344], ["Ge", 0.6199, 0.374, 0.0409], ["Ge", 0.8804, 0.1317, 0.0404], ["Ge", 0.6314, 0.8716, 0.0391], ["Ge", 0.8759, 0.6131, 0.0388], ["Ge", 0.0141, 0.2312, 0.9951], ["Ge", 0.2252, 0.0123, 0.9982], ["Ge", 0.0054, 0.7598, 0.0084], ["Ge", 0.2831, 0.4656, 0.9877], ["Ge", 0.4937, 0.2564, 0.9981], ["Ge", 0.7809, 0.9843, 0.002], ["Ge", 0.5257, 0.7281, 0.9989], ["Ge", 0.7197, 0.5115, 0.9987], ["O", 0.084, 0.7303, 0.5622], ["N", 0.5075, 0.9979, 0.6999], ["Be", 0.802, 0.827, 0.8186], ["Zn", 0.1559, 0.8315, 0.9309], ["Be", 0.9208, 0.2586, 0.8107], ["Zn", 0.634, 0.5928, 0.743], ["N", 0.6178, 0.7891, 0.578], ["N", 0.0433, 0.7337, 0.9583], ["Zn", 0.2429, 0.1037, 0.7934], ["Be", 0.6522, 0.7865, 0.7827], ["Zn", 0.9261, 0.8305, 0.7413], ["Zn", 0.6305, 0.8194, 0.4759], ["O", 0.4845, 0.8007, 0.9568], ["Zn", 0.166, 0.968, 0.721], ["Zn", 0.0324, 0.1085, 0.4808], ["Zn", 0.2379, 0.0657, 0.537], ["O", 0.9682, 0.6586, 0.7587], ["Be", 0.5566, 0.8924, 0.8439], ["Zn", 0.148, 0.0809, 0.9292], ["O", 0.3241, 0.6614, 0.5353], ["Zn", 0.4233, 0.5114, 0.7157], ["N", 0.9653, 0.5317, 0.8959], ["Zn", 0.8872, 0.4338, 0.7513], ["Zn", 0.0253, 0.2256, 0.6369], ["Zn", 0.8742, 0.6635, 0.8779], ["O", 0.1675, 0.4262, 0.6699], ["Zn", 0.8491, 0.9361, 0.8899], ["Zn", 0.4674, 0.739, 0.5542], ["Be", 0.3882, 0.0074, 0.5883], ["O", 0.4475, 0.468, 0.4413], ["N", 0.2738, 0.093, 0.5904], ["Zn", 0.3706, 0.9465, 0.6787], ["Zn", 0.2422, 0.766, 0.5755], ["Zn", 0.9654, 0.0184, 0.7933], ["N", 0.3264, 0.4185, 0.5857], ["O", 0.8911, 0.8617, 0.5603], ["Be", 0.0652, 0.1265, 0.5764], ["O", 0.6151, 0.2981, 0.5603], ["Zn", 0.5804, 0.534, 0.9299], ["Zn", 0.8726, 0.93, 0.4589], ["Zn", 0.2542, 0.9742, 0.4469], ["O", 0.8839, 0.8553, 0.6903], ["O", 0.0588, 0.0631, 0.5369], ["O", 0.5003, 0.3412, 0.8336], ["Be", 0.0018, 0.6007, 0.7164], ["Be", 0.6171, 0.2695, 0.923], ["O", 0.0503, 0.9289, 0.7574], ["Zn", 0.9276, 0.917, 0.6156], ["Be", 0.84, 0.662, 0.781], ["Be", 0.2922, 0.5225, 0.8962], ["O", 0.5716, 0.9829, 0.9187], ["Zn", 0.7117, 0.617, 0.673], ["O", 0.7385, 0.4351, 0.9546], ["O", 0.7857, 0.0768, 0.707], ["Zn", 0.7372, 0.4301, 0.5713], ["Zn", 0.1641, 0.7497, 0.6643], ["Zn", 0.0966, 0.1918, 0.7353], ["Zn", 0.2201, 0.5833, 0.7765], ["O", 0.7621, 0.5475, 0.7736], ["Zn", 0.3459, 0.0021, 0.8656], ["Zn", 0.8928, 0.0055, 0.5342], ["Zn", 0.4806, 0.414, 0.5666], ["N", 0.8353, 0.0855, 0.4913], ["O", 0.0745, 0.2628, 0.5856], ["O", 0.9857, 0.2487, 0.8538], ["O", 0.3865, 0.3456, 0.9709], ["Be", 0.5577, 0.0845, 0.8834], ["O", 0.2373, 0.2441, 0.5199], ["O", 0.9778, 0.1799, 0.7762], ["O", 0.8881, 0.6168, 0.6786], ["Zn", 0.6471, 0.6342, 0.5982], ["Zn", 0.9696, 0.4719, 0.4965], ["O", 0.1046, 0.6539, 0.4198], ["O", 0.8637, 0.3893, 0.5368], ["Be", 0.9201, 0.7465, 0.6669], ["Be", 0.656, 0.0828, 0.9367], ["O", 0.529, 0.661, 0.8935], ["Be", 0.449, 0.9999, 0.4777], ["N", 0.1161, 0.117, 0.9824], ["Be", 0.0154, 0.6797, 0.8008], ["Zn", 0.7437, 0.0827, 0.8353], ["Zn", 0.3632, 0.7115, 0.4836], ["O", 0.1293, 0.6428, 0.7042], ["N", 0.871, 0.955, 0.8333], ["O", 0.7865, 0.7944, 0.7715], ["O", 0.2758, 0.2773, 0.814], ["N", 0.4912, 0.2548, 0.7525], ["Zn", 0.6377, 0.405, 0.6528], ["Zn", 0.1331, 0.352, 0.9324], ["Be", 0.5717, 0.4035, 0.8644], ["Zn", 0.6355, 0.6522, 0.8492], ["N", 0.7571, 0.2273, 0.8047], ["Zn", 0.1876, 0.0113, 0.6292], ["O", 0.6254, 0.7601, 0.6661], ["Be", 0.3323, 0.2095, 0.4895], ["Zn", 0.6072, 0.3423, 0.7259], ["Be", 0.8201, 0.9711, 0.681], ["O", 0.2015, 0.6569, 0.6185], ["Zn", 0.4214, 0.1155, 0.7315], ["Zn", 0.8225, 0.265, 0.6757], ["Zn", 0.1589, 0.2236, 0.8528], ["N", 0.9765, 0.2942, 0.9475], ["O", 0.2967, 0.6492, 0.8772], ["N", 0.7774, 0.7961, 0.4478], ["Zn", 0.7521, 0.4088, 0.8136], ["N", 0.6167, 0.6148, 0.9773], ["Be", 0.4106, 0.3521, 0.4567], ["O", 0.4263, 0.1332, 0.8876], ["O", 0.2033, 0.2241, 0.9053], ["N", 0.2153, 0.9114, 0.6714], ["O", 0.3033, 0.2738, 0.4451], ["N", 0.783, 0.7852, 0.904], ["O", 0.9606, 0.7581, 0.4972], ["N", 0.2575, 0.7964, 0.4514], ["O", 0.022, 0.2367, 0.6902], ["Be", 0.1906, 0.7071, 0.8556], ["O", 0.3306, 0.0607, 0.4905], ["N", 0.7323, 0.5135, 0.6221], ["O", 0.1268, 0.8067, 0.8764], ["O", 0.3671, 0.8805, 0.5708], ["O", 0.6727, 0.1686, 0.8987], ["Zn", 0.0908, 0.7871, 0.4657], ["O", 0.4324, 0.969, 0.4346], ["Zn", 0.8565, 0.2571, 0.5009], ["O", 0.522, 0.0422, 0.5934], ["Zn", 0.6553, 0.8713, 0.6261], ["O", 0.3231, 0.4118, 0.8749], ["O", 0.9968, 0.0258, 0.9032], ["Be", 0.0347, 0.3821, 0.6824], ["O", 0.0253, 0.277, 0.4845], ["Zn", 0.6756, 0.065, 0.4745], ["N", 0.2585, 0.955, 0.9487], ["N", 0.5665, 0.9617, 0.4988], ["O", 0.7538, 0.6507, 0.509], ["Zn", 0.9787, 0.4281, 0.8554], ["O", 0.7259, 0.3245, 0.4602], ["N", 0.5803, 0.5003, 0.6997], ["Zn", 0.6114, 0.2907, 0.5053], ["Zn", 0.6194, 0.8042, 0.9202], ["Zn", 0.4222, 0.952, 0.9398], ["O", 0.1109, 0.4471, 0.5257], ["N", 0.2827, 0.4835, 0.7405], ["Zn", 0.2506, 0.5155, 0.5473], ["Zn", 0.9439, 0.1868, 0.9057], ["Zn", 0.3765, 0.2807, 0.9103], ["Zn", 0.5665, 0.9495, 0.5515], ["Zn", 0.7463, 0.4936, 0.4466], ["O", 0.5922, 0.5334, 0.5487], ["O", 0.7798, 0.9754, 0.638], ["Zn", 0.2684, 0.261, 0.5823], ["Zn", 0.0546, 0.9464, 0.8563], ["Zn", 0.0038, 0.4162, 0.5738], ["N", 0.6537, 0.8012, 0.8276], ["N", 0.6243, 0.1235, 0.4253], ["Be", 0.1675, 0.5047, 0.7071], ["O", 0.8981, 0.7, 0.8236], ["O", 0.9776, 0.5528, 0.6033], ["N", 0.0388, 0.9633, 0.4493], ["Zn", 0.5819, 0.2369, 0.7993], ["O", 0.5796, 0.1987, 0.9599], ["O", 0.0241, 0.0597, 0.6133], ["O", 0.1439, 0.6627, 0.8147], ["Zn", 0.3409, 0.3338, 0.7636], ["O", 0.1749, 0.1031, 0.4125], ["O", 0.7781, 0.3266, 0.7259], ["Zn", 0.2398, 0.4913, 0.6275], ["O", 0.9285, 0.4005, 0.8048], ["Be", 0.8917, 0.5137, 0.637], ["O", 0.6726, 0.4899, 0.853], ["Be", 0.3675, 0.3429, 0.8405], ["O", 0.5499, 0.3782, 0.9075], ["Be", 0.6212, 0.6141, 0.5148], ["O", 0.5279, 0.6987, 0.497], ["O", 0.7685, 0.0313, 0.9551], ["O", 0.9272, 0.3834, 0.6506], ["O", 0.0227, 0.4606, 0.7207], ["O", 0.8841, 0.8634, 0.9943], ["Be", 0.0547, 0.6705, 0.6031], ["N", 0.6455, 0.6017, 0.4197], ["N", 0.906, 0.5507, 0.4537], ["O", 0.4306, 0.853, 0.8623], ["N", 0.6608, 0.2395, 0.6517], ["Zn", 0.8842, 0.7844, 0.9448], ["Zn", 0.6054, 0.1849, 0.604], ["O", 0.5822, 0.0277, 0.8425], ["Be", 0.988, 0.7803, 0.5396], ["O", 0.5653, 0.7424, 0.7525], ["Zn", 0.626, 0.1044, 0.6822], ["Zn", 0.0806, 0.5899, 0.9333], ["Be", 0.8515, 0.6897, 0.4771], ["N", 0.2482, 0.1116, 0.7408], ["O", 0.4543, 0.284, 0.4915], ["O", 0.9984, 0.7702, 0.6324], ["N", 0.2238, 0.4979, 0.9396], ["Zn", 0.8032, 0.1723, 0.7528], ["O", 0.1962, 0.0454, 0.8408], ["Zn", 0.8867, 0.4324, 0.9327], ["Be", 0.4142, 0.7233, 0.879], ["Zn", 0.57, 0.8427, 0.7099], ["Zn", 0.7578, 0.7674, 0.5484], ["Be", 0.129, 0.3167, 0.5104]]}, "structure_after_r2scan": {"lattice_angstrom": [[11.361, 0.0, 0.0], [0.0, 11.361, 0.0], [0.0, 0.0, 35.346]], "sites_fractional": [["Ge", 0.0384, 0.0184, 0.4], ["Ge", 0.2466, 0.2394, 0.4011], ["Ge", 0.9914, 0.5457, 0.408], ["Ge", 0.2306, 0.7392, 0.4021], ["Ge", 0.5182, 0.0309, 0.3985], ["Ge", 0.7121, 0.2422, 0.4097], ["Ge", 0.5131, 0.5243, 0.4012], ["Ge", 0.7231, 0.7325, 0.4012], ["Ge", 0.1131, 0.3866, 0.3703], ["Ge", 0.3809, 0.1368, 0.3582], ["Ge", 0.1307, 0.8763, 0.3584], ["Ge", 0.3722, 0.6296, 0.3626], ["Ge", 0.6184, 0.3785, 0.3627], ["Ge", 0.877, 0.1383, 0.3696], ["Ge", 0.6202, 0.8778, 0.3622], ["Ge", 0.8691, 0.6371, 0.3599], ["Ge", 0.0, 0.256, 0.3247], ["Ge", 0.2558, 0.0039, 0.3203], ["Ge", 0.0009, 0.7522, 0.32], ["Ge", 0.2459, 0.4978, 0.3242], ["Ge", 0.5055, 0.2555, 0.3192], ["Ge", 0.7551, 0.0034, 0.3245], ["Ge", 0.4975, 0.7534, 0.3214], ["Ge", 0.7506, 0.4993, 0.322], ["Ge", 0.125, 0.125, 0.2812], ["Ge", 0.375, 0.375, 0.2812], ["Ge", 0.125, 0.625, 0.2812], ["Ge", 0.375, 0.875, 0.2812], ["Ge", 0.625, 0.125, 0.2812], ["Ge", 0.875, 0.375, 0.2812], ["Ge", 0.625, 0.625, 0.2812], ["Ge", 0.875, 0.875, 0.2812], ["Ge", 0.0, 0.0, 0.2411], ["Ge", 0.25, 0.25, 0.2411], ["Ge", 0.0, 0.5, 0.2411], ["Ge", 0.25, 0.75, 0.2411], ["Ge", 0.5, 0.0, 0.2411], ["Ge", 0.75, 0.25, 0.2411], ["Ge", 0.5, 0.5, 0.2411], ["Ge", 0.75, 0.75, 0.2411], ["Ge", 0.125, 0.375, 0.2009], ["Ge", 0.375, 0.125, 0.2009], ["Ge", 0.125, 0.875, 0.2009], ["Ge", 0.375, 0.625, 0.2009], ["Ge", 0.625, 0.375, 0.2009], ["Ge", 0.875, 0.125, 0.2009], ["Ge", 0.625, 0.875, 0.2009], ["Ge", 0.875, 0.625, 0.2009], ["Ge", 0.0, 0.25, 0.1607], ["Ge", 0.25, 0.0, 0.1607], ["Ge", 0.0, 0.75, 0.1607], ["Ge", 0.25, 0.5, 0.1607], ["Ge", 0.5, 0.25, 0.1607], ["Ge", 0.75, 0.0, 0.1607], ["Ge", 0.5, 0.75, 0.1607], ["Ge", 0.75, 0.5, 0.1607], ["Ge", 0.125, 0.125, 0.1205], ["Ge", 0.375, 0.375, 0.1205], ["Ge", 0.125, 0.625, 0.1205], ["Ge", 0.375, 0.875, 0.1205], ["Ge", 0.625, 0.125, 0.1205], ["Ge", 0.875, 0.375, 0.1205], ["Ge", 0.625, 0.625, 0.1205], ["Ge", 0.875, 0.875, 0.1205], ["Ge", 0.0002, 0.0024, 0.0814], ["Ge", 0.2512, 0.2473, 0.0779], ["Ge", 0.0049, 0.494, 0.0784], ["Ge", 0.2551, 0.7426, 0.0799], ["Ge", 0.5016, 0.9971, 0.0791], ["Ge", 0.7486, 0.2499, 0.0804], ["Ge", 0.4958, 0.5009, 0.0797], ["Ge", 0.7533, 0.7457, 0.0801], ["Ge", 0.1271, 0.3691, 0.0346], ["Ge", 0.3727, 0.1142, 0.0371], ["Ge", 0.133, 0.8775, 0.0445], ["Ge", 0.3716, 0.6171, 0.035], ["Ge", 0.6203, 0.3732, 0.0412], ["Ge", 0.8776, 0.1296, 0.0408], ["Ge", 0.6272, 0.8691, 0.0399], ["Ge", 0.873, 0.6133, 0.0388], ["Ge", 0.0104, 0.2271, 0.9956], ["Ge", 0.2207, 0.0094, 0.998], ["Ge", 0.9999, 0.7591, 0.0084], ["Ge", 0.2754, 0.4644, 0.989], ["Ge", 0.4883, 0.2571, 0.0001], ["Ge", 0.7773, 0.9809, 0.0038], ["Ge", 0.5206, 0.7266, 1.0], ["Ge", 0.7161, 0.5123, 0.9989], ["O", 0.0753, 0.7241, 0.5615], ["N", 0.4971, 0.989, 0.6991], ["Be", 0.7944, 0.815, 0.8169], ["Zn", 0.1508, 0.8263, 0.93], ["Be", 0.9116, 0.2511, 0.8097], ["Zn", 0.624, 0.5818, 0.7401], ["N", 0.6115, 0.777, 0.5768], ["N", 0.0386, 0.7295, 0.9586], ["Zn", 0.233, 0.0975, 0.7921], ["Be", 0.6426, 0.7746, 0.7818], ["Zn", 0.9176, 0.82, 0.74], ["Zn", 0.6238, 0.8143, 0.4742], ["O", 0.479, 0.7989, 0.958], ["Zn", 0.1547, 0.9617, 0.719], ["Zn", 0.0308, 0.1027, 0.48], ["Zn", 0.2342, 0.0614, 0.5367], ["O", 0.9582, 0.6475, 0.7576], ["Be", 0.5498, 0.8831, 0.8438], ["Zn", 0.1403, 0.075, 0.9285], ["O", 0.3175, 0.6534, 0.5338], ["Zn", 0.4111, 0.5021, 0.7137], ["N", 0.9611, 0.5255, 0.8953], ["Zn", 0.8774, 0.4232, 0.7497], ["Zn", 0.0168, 0.2147, 0.6355], ["Zn", 0.8673, 0.657, 0.8776], ["O", 0.1579, 0.4179, 0.668], ["Zn", 0.8398, 0.9271, 0.8865], ["Zn", 0.4606, 0.7322, 0.5523], ["Be", 0.3873, 0.9947, 0.5884], ["O", 0.445, 0.4717, 0.4426], ["N", 0.2769, 0.085, 0.59], ["Zn", 0.3605, 0.9381, 0.6772], ["Zn", 0.2343, 0.7568, 0.574], ["Zn", 0.9578, 0.0107, 0.7911], ["N", 0.324, 0.4095, 0.5841], ["O", 0.8832, 0.8555, 0.5594], ["Be", 0.0515, 0.1195, 0.5744], ["O", 0.6154, 0.2799, 0.5572], ["Zn", 0.5754, 0.5287, 0.9307], ["Zn", 0.8658, 0.9286, 0.4571], ["Zn", 0.2577, 0.9733, 0.4458], ["O", 0.8768, 0.8449, 0.6892], ["O", 0.0547, 0.0546, 0.5356], ["O", 0.49, 0.337, 0.8332], ["Be", 0.9904, 0.5907, 0.7145], ["Be", 0.6039, 0.2636, 0.9235], ["O", 0.0433, 0.9174, 0.7563], ["Zn", 0.9181, 0.9084, 0.6147], ["Be", 0.83, 0.6516, 0.7794], ["Be", 0.2837, 0.517, 0.8961], ["O", 0.5679, 0.9772, 0.9197], ["Zn", 0.6993, 0.6084, 0.6695], ["O", 0.7338, 0.4383, 0.9542], ["O", 0.7721, 0.0601, 0.7079], ["Zn", 0.7263, 0.4193, 0.568], ["Zn", 0.1542, 0.741, 0.6625], ["Zn", 0.0863, 0.1852, 0.7336], ["Zn", 0.208, 0.5772, 0.7743], ["O", 0.7508, 0.5383, 0.7721], ["Zn", 0.3391, 0.9949, 0.8642], ["Zn", 0.8861, 0.9981, 0.5329], ["Zn", 0.4676, 0.3945, 0.555], ["N", 0.8317, 0.0831, 0.4911], ["O", 0.0658, 0.2535, 0.5844], ["O", 0.9755, 0.2422, 0.8531], ["O", 0.3821, 0.3493, 0.9751], ["Be", 0.5537, 0.0764, 0.884], ["O", 0.23, 0.2395, 0.5195], ["O", 0.9695, 0.173, 0.7755], ["O", 0.877, 0.6072, 0.6769], ["Zn", 0.6364, 0.6208, 0.5948], ["Zn", 0.9641, 0.4743, 0.4962], ["O", 0.1017, 0.6558, 0.4192], ["O", 0.859, 0.3849, 0.5348], ["Be", 0.9106, 0.7363, 0.6655], ["Be", 0.6492, 0.0786, 0.9378], ["O", 0.5209, 0.6535, 0.8941], ["Be", 0.4489, 0.9978, 0.478], ["N", 0.1136, 0.1152, 0.9821], ["Be", 0.0056, 0.6694, 0.7997], ["Zn", 0.7351, 0.0706, 0.8311], ["Zn", 0.3566, 0.7063, 0.4823], ["O", 0.1176, 0.6347, 0.7027], ["N", 0.8635, 0.9448, 0.831], ["O", 0.777, 0.7836, 0.7703], ["O", 0.265, 0.2726, 0.8127], ["N", 0.4792, 0.2488, 0.7512], ["Zn", 0.6215, 0.396, 0.6492], ["Zn", 0.1285, 0.3452, 0.9325], ["Be", 0.5626, 0.3973, 0.8644], ["Zn", 0.6282, 0.6431, 0.8495], ["N", 0.747, 0.2196, 0.8033], ["Zn", 0.182, 0.0038, 0.6268], ["O", 0.6151, 0.7534, 0.6654], ["Be", 0.3288, 0.2095, 0.4904], ["Zn", 0.5967, 0.3312, 0.7228], ["Be", 0.8094, 0.9594, 0.6804], ["O", 0.1928, 0.6465, 0.617], ["Zn", 0.4124, 0.108, 0.7297], ["Zn", 0.8106, 0.2634, 0.6729], ["Zn", 0.1486, 0.2185, 0.8516], ["N", 0.9711, 0.2881, 0.9477], ["O", 0.2874, 0.6441, 0.8773], ["N", 0.7725, 0.7941, 0.4469], ["Zn", 0.742, 0.4022, 0.8121], ["N", 0.6106, 0.613, 0.9783], ["Be", 0.4075, 0.3581, 0.4593], ["O", 0.4205, 0.1223, 0.8879], ["O", 0.1958, 0.2182, 0.9041], ["N", 0.2047, 0.9036, 0.6698], ["O", 0.3109, 0.2695, 0.4461], ["N", 0.7764, 0.779, 0.9042], ["O", 0.9555, 0.7565, 0.4961], ["N", 0.2537, 0.7972, 0.4511], ["O", 0.0124, 0.2287, 0.6885], ["Be", 0.1815, 0.7004, 0.8547], ["O", 0.3332, 0.0617, 0.491], ["N", 0.7214, 0.5024, 0.6196], ["O", 0.1181, 0.8005, 0.8756], ["O", 0.362, 0.8682, 0.5719], ["O", 0.6629, 0.1643, 0.9003], ["Zn", 0.084, 0.7884, 0.4635], ["O", 0.433, 0.9653, 0.4351], ["Zn", 0.857, 0.2535, 0.4992], ["O", 0.5232, 0.0234, 0.5953], ["Zn", 0.6407, 0.865, 0.6249], ["O", 0.3119, 0.4077, 0.8734], ["O", 0.9873, 0.0187, 0.9021], ["Be", 0.0254, 0.3734, 0.6804], ["O", 0.0235, 0.2709, 0.4825], ["Zn", 0.6724, 0.0634, 0.4744], ["N", 0.2522, 0.9504, 0.9486], ["N", 0.5661, 0.9575, 0.499], ["O", 0.7483, 0.6458, 0.5066], ["Zn", 0.97, 0.423, 0.854], ["O", 0.7255, 0.3229, 0.4577], ["N", 0.5672, 0.4898, 0.6972], ["Zn", 0.613, 0.2847, 0.5014], ["Zn", 0.613, 0.7975, 0.9209], ["Zn", 0.4155, 0.948, 0.9386], ["O", 0.1035, 0.4411, 0.5252], ["N", 0.2698, 0.4753, 0.7387], ["Zn", 0.2448, 0.5078, 0.5465], ["Zn", 0.9369, 0.1802, 0.9056], ["Zn", 0.3686, 0.2733, 0.9061], ["Zn", 0.5667, 0.9389, 0.5511], ["Zn", 0.746, 0.4942, 0.444], ["O", 0.5881, 0.5152, 0.5425], ["O", 0.7697, 0.9658, 0.6376], ["Zn", 0.2641, 0.2526, 0.5819], ["Zn", 0.0478, 0.9408, 0.855], ["Zn", 0.9963, 0.4079, 0.5728], ["N", 0.6459, 0.7915, 0.8268], ["N", 0.6158, 0.1268, 0.4265], ["Be", 0.1571, 0.4971, 0.705], ["O", 0.8881, 0.6901, 0.8224], ["O", 0.9683, 0.5453, 0.6019], ["N", 0.0319, 0.9593, 0.4484], ["Zn", 0.5723, 0.2357, 0.7975], ["O", 0.5683, 0.1971, 0.9613], ["O", 0.0162, 0.0505, 0.6113], ["O", 0.1344, 0.6548, 0.8138], ["Zn", 0.3262, 0.3245, 0.761], ["O", 0.1738, 0.1019, 0.4146], ["O", 0.7684, 0.3166, 0.724], ["Zn", 0.2339, 0.4807, 0.6254], ["O", 0.9189, 0.3928, 0.8037], ["Be", 0.8828, 0.5056, 0.6351], ["O", 0.6661, 0.4803, 0.8533], ["Be", 0.3559, 0.3421, 0.8381], ["O", 0.5383, 0.3726, 0.9075], ["Be", 0.6152, 0.606, 0.5112], ["O", 0.5211, 0.6954, 0.4963], ["O", 0.7603, 0.0329, 0.958], ["O", 0.9185, 0.3758, 0.6487], ["O", 0.0122, 0.4511, 0.7187], ["O", 0.8809, 0.8626, 0.994], ["Be", 0.046, 0.6621, 0.6018], ["N", 0.6414, 0.6025, 0.4192], ["N", 0.9049, 0.5507, 0.4526], ["O", 0.424, 0.8456, 0.8626], ["N", 0.6507, 0.2302, 0.6506], ["Zn", 0.8816, 0.7836, 0.9439], ["Zn", 0.6017, 0.1747, 0.6016], ["O", 0.5777, 0.0175, 0.8435], ["Be", 0.9815, 0.7768, 0.5383], ["O", 0.5556, 0.7312, 0.7517], ["Zn", 0.618, 0.0923, 0.6801], ["Zn", 0.0753, 0.5856, 0.9328], ["Be", 0.8472, 0.6888, 0.4755], ["N", 0.2381, 0.1058, 0.7396], ["O", 0.4462, 0.3005, 0.4977], ["O", 0.9894, 0.7608, 0.6313], ["N", 0.2182, 0.4915, 0.9402], ["Zn", 0.7918, 0.1632, 0.751], ["O", 0.1896, 0.0395, 0.8398], ["Zn", 0.8814, 0.4252, 0.9319], ["Be", 0.4067, 0.716, 0.8789], ["Zn", 0.559, 0.8339, 0.7095], ["Zn", 0.7524, 0.7575, 0.5471], ["Be", 0.1228, 0.3123, 0.5092]]}, "definitions": "The barrier for holes is the channel's valence edge less the insulator's, and that for electrons is the insulator's conduction edge less the channel's. By our own rule, the glass's valence edge passes over one filled level for every 20 anions, which in oxides usually puts it 0.2 to 0.7 eV under the highest, and with nitrogen can put it further. Its conduction edge passes over up to as many empty levels that are spread over fewer than ten atoms.", "notes_on_the_results": {"why_null": "Most of this design's stacks have no gap, so charge can cross their interfaces and pin the line-up. The mean barriers are left null, as are those of each stack with no gap."}, "run_times": ["r²SCAN and HSE06 on the channel's crystal in our DFT code (8 atoms): 44 s on 16 vCPUs (Intel Xeon).", "melt, quench and vibrations of the glass with PET-MAD, 6 runs (155 atoms): 3,499 to 4,395 s each on 4 vCPUs (AMD EPYC, Intel Xeon).", "r²SCAN relaxation of the glass in our DFT code, 6 runs (155 atoms): 260 to 1,601 s each on 16 vCPUs (AMD EPYC, Intel Xeon).", "levels of the glass in our DFT code, once with HSE06 and twice with dielectric-dependent PBE0, 6 runs (155 atoms): 581 to 1,586 s each on 16 vCPUs (AMD EPYC, Intel Xeon).", "melt and quench of the insulator on the channel with PET-MAD, 10 runs (289 atoms): 755 to 1,729 s each on 16 vCPUs (AMD EPYC, Intel Xeon).", "r²SCAN relaxation of the stack in our DFT code, 10 runs (289 atoms): 362 to 996 s each on 16 vCPUs (AMD EPYC, Intel Xeon)."]}